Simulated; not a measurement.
{"formula": "DyCr2Si2", "space_group": "I4/mmm", "property": "surface energy and work function", "of": {"face": "(1 0 1)", "terminations": ["Dy, with Cr at 0.93 Å beneath it as cut", "Cr, with Si at 0.52 Å beneath it as cut"]}, "method": {"name": "r²SCAN on a slab", "program": "our DFT code", "known_error": "In our r²SCAN tests on four faces of Fe and Ni, work functions were 0.25 to 1.0 eV too low, and Fe's mean surface energy matched measurement; other magnets' are untested."}, "notes": ["The slab was started in the crystal's magnetic order, and no other was tried at the face.", "The surface stress is rough: in our test on one face of a metal, it went from 0.8 to 1.9 N/m with the mesh and the thickness.", "The moments are sizes, for each element's outermost atoms, however deep those lie. Each is within a sphere whose radius is about 0.4 of its atom's shortest bond, so a change in that bond at the face changes the value by that alone.", "The cut breaks 17.7 Dy–Cr (3.33 Å), 17.7 Dy–Si (3.05 Å), 8.8 Cr–Cr (2.81 Å) and 8.8 Cr–Si (2.48 Å) bonds per nm², for the two new faces together.", "The slab's two sides differ, so its energy and stress are their means, and any pair of numbers is in the order of the terminations.", "The slab is bare and stoichiometric. A learned potential (PET-OMat) chose its cut and starting positions, from which r²SCAN relaxed it, with its middle held. A reconstruction may have been missed, and no other thickness was tried.", "The remaining notes are on the crystal's structure and ground state.", "Dy is calculated as trivalent, with its 4f electrons held in the core, so their moment and levels are left out. Its PAW file is pslibrary's, regenerated with an added f projector that was set by agreement with VASP.", "r²SCAN can give a metal moments that are too large, or that the real one lacks, and can choose the wrong order.", "r²SCAN's large moments on Cr made several metals' volumes over 5% too large in our tests."], "values": {"mean_surface_energy_J_per_m2": 2.01, "work_function_eV": [2.66, 4.11], "mean_tensile_surface_stress_averaged_over_directions_N_per_m": -0.1, "outer_atoms_move_out_from_slab_middle_A": [{"Dy": -0.27}, {"Cr": -0.08}], "moment_within_spheres_of_topmost_atoms_μB": [{"Cr": 3.24}, {"Cr": 3.38}], "their_moment_within_spheres_in_the_crystal_μB": [{"Cr": 2.87}, {"Cr": 2.87}]}, "structure": {"cell": {"a": 3.971, "c": 10.689}, "sites": [["Dy", "2a", 0, 0, 0], ["Cr", "4d", 0, 0.5, 0.25], ["Si", "4e", 0, 0, 0.3888]], "relaxed_in": "r²SCAN", "starting_structure": "a calculated one from the Materials Project", "slab": {"atoms": 15, "thickness_A": 11.2, "surface_cell": {"a": 3.97, "b": 6.04, "gamma": 109.2}}}, "ground_state": {"method": "r²SCAN", "program": "our DFT code", "energy_above_hull_meV_per_atom": 0, "magnetic_order_without_4f_moments": "antiferromagnetic"}, "notes_on_the_results": {"notes": ["Another cut of this face gives 1.96 J/m²."]}, "run_times": {"this_property": ["The learned potential PET-OMat, first guess at the structure, which DFT may not use (5 atoms): 8 s on 4 vCPUs (Intel Xeon).", "The learned potential PET-OMat, screening and relaxations of candidate slabs, 3 runs (at most 96 atoms): from 33 s (1 face) to 2.2 min (12 faces) on 16 vCPUs (Intel Xeon), summing to 3.4 min.", "Our DFT code, r²SCAN relaxation in a fixed cell, 5 runs (spin-polarised, cell with vacuum): from 32 s (10 atoms, 100 k-points, 5 steps) to 3.6 min (30 atoms, 30 k-points, 6 steps) on 16 vCPUs (Intel Xeon), summing to 9.6 min.", "Our DFT code, r²SCAN single point, 9 runs (spin-polarised): from 37 s (10 atoms, 196 k-points, cell with vacuum) to 3.5 min (15 atoms, 196 k-points, cell with vacuum) on 16 vCPUs, summing to 15 min.", "Our DFT code, r²SCAN single point (5 atoms, 2,450 k-points, spin-polarised): 3.4 min on 4 vCPUs (Intel Xeon).", "Together these used 7.8 vCPU-hours.", "These runs were for 5 cuts of its faces together."]}}